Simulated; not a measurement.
{"formula": "Sr2Ca3Sb3", "space_group": "P6_3/mcm", "property": "orbital make-up of the electronic states", "method": {"name": "r²SCAN+rVV10, with Löwdin's projections of the states", "program": "our DFT code", "known_error": "In our tests on 61 crystals, our DFT code and VASP agreed within 0.05 eV on a centre and 1 point on a share nine times in ten, but another choice of orbitals often changes a share by 10 to 60% of itself, and typically moves a centre by 0.1 eV, or by 0.3 for an early metal's d and 0.7 for a metal's p."}, "notes": ["Our DFT code projects the states on free atoms' orbitals, made orthogonal by Löwdin's method, and our own script averages over energy, so counts and shares are approximate.", "A shell's centre is the mean energy of the middle 80% of its filled states, over all its element's atoms, and its marks are the means around their 10% and 90% points. Its count includes its share of the bonds, so a formally empty shell has one too.", "Energies are from the Fermi level, and states are counted down to −17 eV. A shell may have gaps between its marks, so its centre is a mean and needn't be a level. Weight in a distant band can pull a mark far out, and the centre too.", "Densities of states are of both spins, and are converged to about 5%, except beside narrow peaks and in dips. Those at the Fermi level are averaged over about 0.1 eV, so beside a steep edge they take in its tail.", "The rest of the states lies in shells that aren't named, such as most elements' outer s, or in no orbital, as between the atoms. Most metals' empty p shells aren't projected on, so their neighbours' counts and shares take in part of that weight.", "The empty d shells of Sr and Ca are projected on for the shares, and not for the counts.", "The d shells of Sr and Ca are wide enough to take in part of the neighbours' states, so their weight at the Fermi level can be too high.", "These states are calculated without spin–orbit coupling, which would split Sb 5p."], "caution": "The crystal's structure or ground state is in some doubt; see the notes after the results.", "values": {"filled_shells": {"Sb 5s": {"electrons_per_atom": 1.8, "centre_eV": -9.47, "lower_mark_eV": -9.8, "upper_mark_eV": -8.6}, "Sb 5p": {"electrons_per_atom": 4.9, "centre_eV": -2.61, "lower_mark_eV": -3.8, "upper_mark_eV": -1.7}}, "states_at_the_fermi_level_per_eV_per_atom": 0.12, "mean_states_per_eV_per_atom_in_ranges_from_the_fermi_level": {"−1.5 to 0 eV": 0.13, "−0.3 to 0 eV": 0.072, "0 to 0.3 eV": 0.14, "0 to 1.5 eV": 0.67}, "shares_at_the_fermi_level_percent": {"Ca 3d": 48, "Sr 4d": 14, "Sb 5p": 7, "Sb 5s": 2, "the rest": 30}, "states_at_the_fermi_level_per_eV_per_atom_of_its_element": {"Sr 4d": 0.066, "Ca 3d": 0.15, "Sb 5s": 0.006, "Sb 5p": 0.022}}, "structure": {"cell": {"a": 9.183, "c": 7.298}, "sites": [["Sr", "4d", "1/3", "2/3", 0], ["Ca", "6g", 0.2512, 0, 0.25], ["Sb", "6g", 0.6153, 0, 0.25]], "relaxed_in": "r²SCAN+rVV10", "starting_structure": "a calculated one, made by putting other elements into a structure from the Materials Project or the Crystallography Open Database and relaxing it with the learned potential PET-OMat"}, "ground_state": {"method": "r²SCAN+rVV10", "program": "our DFT code", "energy_above_hull_meV_per_atom": 27, "magnetic_order": "ferromagnetic", "kind_of_order_is_decided_in_this_method": false}, "notes_on_the_results": {"notes": ["Within 1.5 eV of the Fermi level the density of states, per eV and atom and averaged over about 0.1 eV, is highest (1.19) at the upper end of that range. Within 1.5 eV of the Fermi level it is lowest (0.060) at −0.20 eV.", "The remaining notes are on the crystal's structure and ground state.", "The magnetic order is undecided, since a rougher run with opposed spins, which are slight within the atomic spheres, ended near or below parallel spins and wasn't followed up. DFT often gives a metal weak moments that the real one lacks, so this one's may not be real."]}, "run_times": {"this_property": ["Our DFT code, r²SCAN+rVV10 single point with density of states, 2 runs (16 atoms, 5×5×5 k-mesh, 9×9×9 k-mesh for the density of states, spin-polarised): 85 to 86 s each on 16 vCPUs (AMD EPYC).", "Of these, the runs added for the analysis of the shells (methods run: r²SCAN+rVV10) used 23 vCPU-minutes.", "Of these, the runs added for the analysis of the Fermi level (methods run: r²SCAN+rVV10) used 23 vCPU-minutes.", "A calculation may also rest on runs that weren't added for it."]}}